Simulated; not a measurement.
{"formula": "KFe(NO3)(PO4)", "space_group": "P-1", "property": "magnetic ordering temperature, exchange couplings and magnons", "method": {"name": "r²SCAN+U (U = 2.5 eV on Fe) fit to collinear orders' energies, with a classical Monte Carlo", "program": "The DFT code and UppASD 6.0.2", "known_error": "On oxides and fluorides with a U it was mostly too low, and came within a quarter of the measured ordering temperature for 7 of 9 in our first test but only 1 of 11 in a second, where it gave 0.1 to 2 times the measured one, and it was far too high for a ferromagnetic iodide."}, "notes": ["The couplings are from the energies of collinear orders, with the relaxed crystal held. 18 runs were made, in cells of up to 44 atoms. The k-meshes have 16 to 36 points.", "The magnons are from linear spin-wave theory without anisotropy.", "The Curie–Weiss temperature is much rougher than an ordering temperature, and can have the wrong sign where couplings compete.", "A coupling's neighbours are the number of such pairs that an atom of its first site has, on average.", "With the same couplings, quantum spins S would have mean-field and Curie–Weiss temperatures (S + 1)/S times as large as these classical ones.", "With a U the couplings and magnons may still be too strong. Classical spins order too low, which can hide that in the temperature.", "The remaining notes are on the crystal's structure and ground state.", "In our tests on oxides, the gap in r²SCAN with a U missed measured ones by 0.5 eV on average, and was about as often too wide as too narrow.", "r²SCAN+U can choose the wrong magnetic order, or give one to a crystal that really has none."], "caution": "Some of these results are doubtful; see the notes after them.", "structure": {"cell": {"a": 5.078, "b": 6.217, "c": 9.527, "alpha": 86.36, "beta": 80.12, "gamma": 88.79}, "sites": [["K", "2i", 0.1065, 0.3128, 0.3043], ["Fe", "2i", 0.2488, 0.2481, 0.8661], ["P", "2i", 0.3131, 0.742, 0.9326], ["N", "2i", 0.4485, 0.247, 0.5921], ["O", "2i", 0.1246, 0.6857, 0.0739], ["O", "2i", 0.1995, 0.2751, 0.6337], ["O", "2i", 0.2081, 0.9395, 0.8532], ["O", "2i", 0.3318, 0.5576, 0.8311], ["O", "2i", 0.4041, 0.2172, 0.0372], ["O", "2i", 0.4097, 0.7821, 0.3115], ["O", "2i", 0.4552, 0.7513, 0.5352]], "relaxed_in": "r²SCAN+U (U = 2.5 eV on Fe)", "starting_structure": "a calculated one from the Open Quantum Materials Database"}, "values": {"neel_temperature_K": 12, "mean_field_temperature_K": 42, "curie_weiss_temperature_K": -57, "model_keeps_the_order": true, "magnon_bandwidth_meV": 4.6, "fastest_magnon_speed_km_per_s": 2.9, "slowest_magnon_speed_km_per_s": 0.33, "mean_spins_with_what_they_induce_μB": {"Fe": 5.0}, "chief_couplings": [{"pair": "Fe–Fe", "distance_Å": 4.42, "neighbours": 1, "spins": "opposed", "J_meV": -0.03}, {"pair": "Fe–Fe", "distance_Å": 4.6, "neighbours": 1, "spins": "parallel", "J_meV": -0.2}, {"pair": "Fe–Fe", "distance_Å": 4.84, "neighbours": 1, "spins": "parallel", "J_meV": -1.69}, {"pair": "Fe–Fe", "distance_Å": 5.08, "neighbours": 2, "spins": "opposed", "J_meV": -0.3}, {"pair": "Fe–Fe", "distance_Å": 5.14, "neighbours": 1, "spins": "opposed", "J_meV": -5.32}, {"pair": "Fe–Fe", "distance_Å": 6.22, "neighbours": 2, "spins": "opposed", "J_meV": -3.45}, {"pair": "Fe–Fe", "distance_Å": 7.51, "neighbours": 1, "spins": "opposed", "J_meV": -0.03}]}, "ground_state": {"method": "r²SCAN+U", "program": "dft", "energy_above_hull_meV_per_atom": 0, "magnetic_order": "antiferromagnetic"}, "notes_on_the_results": {"notes": ["They are fitted to E = −Σ J e·e over pairs of unit vectors, so a positive J favours parallel spins. There are 7 couplings, out to 7.5 Å, which take in those of longer bonds. The fit misses the energies by 0.01 meV per spin, where those energies span 13 meV per spin.", "All of one atom's couplings add up to: Fe +11.0 meV. In such a sum each counts as positive where it favours this order. In the model, parallel spins lie 13 meV per spin above this order, with the structure held.", "In the model this order is stable against every small turn, so no spiral, canting or other order lies lower.", "In one direction its order has next to no stiffness, since its layers or chains are hardly coupled or since couplings cancel, and a lone layer or chain of such spins never quite orders. So the Monte Carlo's figure is only an estimate: the temperature at which the order spreads across the finite sample that was simulated, or across one of its layers. Whether and where the real crystal orders would depend on its anisotropy and on quantum fluctuations, which are left out."]}, "run_times": {"this_property": ["r²SCAN+U single point, 18 runs (spin-polarised): from 11 s (44 atoms, 18 k-points) to 23 s (22 atoms, 36 k-points) on 16 vCPUs, summing to 4.5 min.", "UppASD, classical Heisenberg Monte Carlo temperature scan with the model's ground state and spin waves (4 spins and 18 couplings per cell, supercells of some thousands of spins): 24 s on 16 vCPUs (AMD EPYC).", "Together these used 78 vCPU-minutes."]}}